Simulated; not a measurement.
{"formula": "MnPd4Sb", "space_group": "C2/m", "property": "Mössbauer parameters", "of": {"nucleus": "121Sb"}, "method": {"name": "r²SCAN", "program": "dft", "known_error": "In our tests its isomer shifts missed 16 measured ones by 0.5 mm/s on average, and its quadrupole couplings missed 83 measured ones of various elements, three of them Sb's, by 10% in the median."}, "notes": ["The parameters are for atoms at rest. Velocities are for the γ ray of 37.13 keV. The coupling is eQVzz, for the ground level's tabulated quadrupole moment Q of −543 mb (Stone, IAEA, INDC(NDS)-0833, 2021).", "The hyperfine field rests on the calculated magnetic order, leaves out its orbital and dipolar parts, and isn't given as a value. At Sb in Pd₂MnSb it was 15% too large (Phys. Rev. C 13, OSTI 7362589).", "The isomer shift is against InSb, from the density at the nucleus by a straight line that is fitted to the measured shifts of 16 sites. In our tests that line put InSb itself at +0.47 mm/s, and not at zero. How well it ranks similar crystals hasn't been tested.", "Spin–orbit coupling is left out, which can move the gradients at and beside Sb. In our tests it moved some heavy elements' by next to nothing, and Bi's in Bi₂Se₃ by over half.", "The gradients are those of the magnetic state, whose order, uneven filling of the orbitals or slight distortion can give a site a gradient or an asymmetry that the structure's symmetry forbids.", "The remaining notes are on the crystal's structure and ground state.", "r²SCAN can give a metal moments that are too large, or that the real one lacks, and can choose the wrong order."], "caution": "The crystal's structure or ground state is in some doubt; see the notes after the results.", "values": {"sites": {"Sb": {"isomer_shift_mm_per_s": 1.38, "quadrupole_coupling_mm_per_s": 1.68, "Vzz_1e21_V_per_m2": -3.82, "asymmetry": 0.48, "Vzz_axis": "at 46° to its shortest bond (to Pd)", "contact_hyperfine_field_T": null}}}, "structure": {"cell": {"a": 9.06, "b": 3.826, "c": 5.795, "beta": 109.06}, "sites": [["Mn", "2a", 0, 0, 0], ["Pd", "4i", 0.3341, 0, 0.1633], ["Pd", "4i", 0.3394, 0, 0.6745], ["Sb", "2c", 0, 0, 0.5]], "relaxed_in": "r²SCAN", "starting_structure": "a calculated one from the Alexandria database"}, "ground_state": {"method": "r²SCAN", "program": "dft", "energy_above_hull_meV_per_atom": 66, "magnetic_order": "ferromagnetic", "kind_of_order_is_decided_in_this_method": false}, "notes_on_the_results": {"notes": ["At Sb the calculation gives a contact hyperfine field of +9.3 T, counted as positive along the crystal's net spin moment.", "By Löwdin's projections, Sb's valence shell holds 1.59 s and 3.39 p electrons, of which the p orbital along the axis of Vzz holds 1.18 electrons, and the two across it 1.11 each on average. These counts move charge from anions to cations, so they compare only between sites with like neighbours, and to about 0.03 electron. In our tests an imbalance of under 0.2 electron followed the gradient poorly. In a few test crystals an s electron was worth about −19 mm/s of shift, and a p electron +1.", "The remaining notes are on the crystal's structure and ground state.", "The magnetic order is undecided, since the lowest states are too close to rank with confidence."]}, "run_times": {"this_property": ["r²SCAN single point with electric field gradients, 2 runs (6 atoms, spin-polarised): 3.3 min (1,944 k-points) and 6.2 min (4,200 k-points) on 16 vCPUs (Intel Xeon).", "r²SCAN single point (6 atoms, 1,280 k-points, spin-polarised): 2.0 min on 16 vCPUs (AMD EPYC).", "Together these used 3.1 vCPU-hours."]}}